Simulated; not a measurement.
{"formula": "PrAuSn", "space_group": "P6_3/mmc", "property": "relaxed structure and formation energy", "method": {"name": "r²SCAN", "program": "our DFT code", "known_error": "On compounds of trivalent lanthanides with 4f in the core in our tests, it missed measured volumes by 1.5% and five formation enthalpies by 0.1 eV per atom on average. Its competing phases and elements may have used one too. Put on one zero, their energies agreed within 0.13 meV per atom in nine of ten, but about one magnetic run in fifty ended in another state."}, "notes": ["A learned potential took the relaxation's first steps, and DFT finished it. No distortion of lower symmetry was looked for, except any that an order of spins or orbitals brings, so the crystal may be unstable against one.", "The values with spin–orbit coupling rest on a further run, with no atom moved. All the others leave it out. The coupling's change in the states at the Fermi level is from a coarse mesh of k-points, which in our tests left it up to 0.06 per eV per atom off.", "The hull is built from a list of measured and predicted phases of these elements, in the same method. Most of those were relaxed by a learned potential and then loosely by DFT, which in a few left the potential's cell as it was.", "The states at the Fermi level are averaged over about 0.1 eV.", "The formation energy is relative to double hcp Pr, fcc Au and grey Sn.", "A real form can lie above another if it is made at high pressure or temperature. DFT can also misrank two forms, as r²SCAN puts rutile above anatase, and hcp Co above bcc.", "Pr is calculated as trivalent, with its 4f electrons held in the core, so their moment and levels are left out. Its PAW file is pslibrary's, regenerated with an added f projector that was set by agreement with VASP.", "Holding 4f in the core leaves false steps in formation energy from one lanthanide to the next. The energy above the hull mostly cancels these steps. r²SCAN puts grey tin, the reference for Sn, about 0.1 eV per atom too far below white tin, the metal (against the real difference in Mehl et al., arXiv:2010.07168). So a metal's formation energy can be about 0.1 eV too high for each Sn atom, as our fit to measured intermetallics also finds, with a wide scatter. That changes its energy above the hull only where elemental Sn is a competing phase. A frozen 4f shell overstates the lanthanides' contraction.", "Its values with spin–orbit coupling are our DFT code's without it, plus the changes that VASP finds in r²SCAN, since our DFT code can't add it with our PAW files that hold 4f electrons in the core."], "values": {"formation_energy_eV_per_atom": -0.88, "energy_above_hull_meV_per_atom": 53, "band_gap_eV": 0.0, "states_at_fermi_level_per_eV_per_atom": 0.35, "unenhanced_sommerfeld_coefficient_mJ_per_K2_per_mol_of_atoms": 0.82, "density_g_per_cm3": 9.71, "volume_Å3_per_atom": 26.02, "magnetic_order_without_4f_moments": "none", "formation_energy_with_spin_orbit_eV_per_atom": -0.878, "band_gap_with_spin_orbit_eV": 0.0, "states_at_fermi_level_with_spin_orbit_per_eV_per_atom": 0.34, "dimensions_of_bonding": 3, "is_polar": false, "nearest_neighbours_Å": {"Au–Sn": 2.71, "Pr–Au": 3.4}, "neighbours": {"Pr": "6 Au at 3.40 Å and 6 Sn at 3.40 Å", "Au": "3 Sn at 2.71 Å and 6 Pr at 3.40 Å", "Sn": "3 Au at 2.71 Å and 6 Pr at 3.40 Å"}, "lowest_mixture_of_other_formulas": [{"formula": "Pr3Au4Sn4", "space_group": "Immm", "share_of_atoms": 0.611, "formation_energy_eV_per_atom": -0.776, "structure_is_by_analogy": true}, {"formula": "Pr2Au2Sn", "space_group": "P4/mbm", "share_of_atoms": 0.278, "formation_energy_eV_per_atom": -0.876, "structure_is_by_analogy": true}, {"formula": "PrSn", "space_group": "Cmcm", "share_of_atoms": 0.111, "formation_energy_eV_per_atom": -0.905, "structure_is_by_analogy": true}], "energy_above_that_mixture_meV_per_atom": -62}, "structure": {"cell": {"a": 4.695, "c": 8.18}, "sites": [["Pr", "2a", 0, 0, 0], ["Au", "2c", "1/3", "2/3", 0.25], ["Sn", "2d", "1/3", "2/3", 0.75]], "relaxed_in": "r²SCAN", "before_relaxation": {"source": "a calculated one from the Materials Project", "space_group": "P6_3/mmc", "cell": {"a": 4.747, "c": 8.05}, "sites": [["Pr", "2a", 0, 0, 0], ["Au", "2c", "1/3", "2/3", 0.25], ["Sn", "2d", "1/3", "2/3", 0.75]]}}, "notes_on_the_results": {"notes": ["The crystal lies 53 meV per atom above another structure of this formula, one built by analogy with a form of SmAuSn, in space group F-43m. That structure has a formation energy of −0.934 eV per atom and 27.3 Å³ per atom, and is listed with 3 atoms in its primitive cell. On its own mesh of k-points, that structure's gap is 0.2 eV in r²SCAN (a full calculation, which looks between those k-points, may find it up to 1 eV narrower, or closed).", "The relaxed crystal is itself among the listed phases, one from the Materials Project, and the Materials Project or the COD lists a sample in its space group.", "No lower state came from starting with parallel spins."]}, "run_times": {"relaxation_and_ground_state": ["Our DFT code, r²SCAN single point, 5 runs (6 atoms): from 7 s (320 k-points, light settings) to 14 s (726 k-points) on 4 vCPUs (AMD EPYC), summing to 54 s.", "Our DFT code, r²SCAN relaxation (6 atoms, 320 k-points, 5 steps): 12 s on 4 vCPUs (AMD EPYC).", "Our DFT code, r²SCAN single point with band energies (6 atoms, 405 k-points, bands at 128 k-points): 15 s on 4 vCPUs (AMD EPYC)."]}}